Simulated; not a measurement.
{"formula": "Ca10V3O12(PO4)3F2", "space_group": "P-6", "property": "phonon spectrum", "method": {"name": "harmonic phonons by finite displacements in r²SCAN", "program": "The DFT code for the forces and phonopy 4.13 for the interpolation, with our own scripts for the force constants and sums", "known_error": "In our tests of r²SCAN on insulators without moments, the highest optical frequency at Γ, without any longitudinal shift, was typically 1.3% from the measured one (91 crystals) and the entropy at 298 K 1.2% (62), with nine in ten within about 6 and 4%, but one soft polar mode was 30% too low."}, "notes": ["The force constants are from frozen waves at 4 distinct wavevectors, on a superlattice that is at least 13 Å across.", "The LO–TO splitting is from Born charges and ε∞ found by perturbation theory with r²SCAN.", "The sums over the modes are given whether or not the crystal survives to each temperature, and leave out anharmonicity and thermal expansion.", "An instability between the calculated wavevectors could be missed, as could a weak one to a uniform strain.", "The Debye temperature is that of a Debye spectrum with the same mean frequency, and can lie far from the usual one, which rests on the sound waves.", "The remaining notes are on the crystal's structure and ground state.", "In our tests on thirteen oxides of pentavalent V, the gap in r²SCAN was from 13% narrower than the measured one to 30% wider, and more often wider."], "caution": "Some of these results are doubtful; see the notes after them.", "structure": {"cell": {"a": 9.568, "c": 6.893}, "sites": [["Ca", "2g", 0, 0, 0.2507], ["Ca", "2h", "1/3", "2/3", 0.255], ["Ca", "3j", 0.4183, 0.0902, 0], ["Ca", "3k", 0.4203, 0.3217, 0.5], ["V", "3j", 0.0618, 0.6993, 0], ["P", "3k", 0.043, 0.3036, 0.5], ["O", "3j", 0.1826, 0.1577, 0], ["O", "3j", 0.1955, 0.4649, 0], ["O", "3k", 0.0731, 0.8657, 0.5], ["O", "3k", 0.1633, 0.4853, 0.5], ["O", "6l", -0.0023, 0.5746, 0.1947], ["O", "6l", 0.3185, 0.0682, 0.3204], ["F", "1e", "2/3", "1/3", 0], ["F", "1f", "2/3", "1/3", 0.5]], "relaxed_in": "r²SCAN", "starting_structure": "a calculated one from the Materials Project"}, "values": {"has_imaginary_modes": null, "highest_frequency_cm-1": 1120, "optical_frequencies_at_gamma_cm-1": [15, 15, 80, 88, 88, 98, 99, 99, 106, 107, 107, 124, 124, 129, 129, 142, 143, 144, 144, 150, 155, 161, 161, 167, 177, 179, 179, 181, 181, 185, 203, 204, 204, 207, 207, 209, 215, 215, 215, 216, 216, 220, 220, 224, 224, 230, 230, 239, 239, 247, 251, 255, 256, 256, 257, 266, 266, 270, 270, 272, 272, 278, 290, 302, 302, 308, 308, 310, 311, 361, 361, 373, 373, 375, 378, 386, 386, 389, 398, 398, 418, 418, 428, 438, 440, 440, 448, 448, 452, 468, 560, 560, 564, 566, 566, 572, 600, 600, 600, 826, 826, 833, 858, 858, 860, 863, 863, 894, 894, 898, 909, 949, 952, 952, 1019, 1019, 1024, 1025, 1025, 1029, 1068, 1068, 1115], "frequencies_at_zone_boundary_cm-1": {"M": [33, 62, 63, 64, 72, 76, 92, 94, 96, 103, 106, 108, 112, 112, 124, 125, 126, 130, 132, 136, 138, 145, 149, 151, 152, 155, 164, 166, 172, 177, 179, 183, 186, 189, 190, 196, 196, 199, 202, 211, 214, 214, 216, 218, 221, 224, 231, 232, 233, 237, 242, 242, 244, 247, 250, 250, 260, 266, 267, 268, 273, 282, 285, 290, 295, 304, 305, 309, 309, 313, 315, 336, 361, 362, 362, 374, 377, 382, 382, 386, 393, 399, 410, 420, 420, 428, 438, 441, 442, 447, 450, 452, 468, 560, 562, 563, 567, 568, 571, 598, 601, 607, 827, 829, 850, 858, 859, 860, 866, 876, 891, 898, 899, 918, 948, 952, 953, 1020, 1025, 1025, 1026, 1028, 1037, 1074, 1086, 1120], "L": [59, 69, 76, 77, 84, 86, 87, 97, 98, 101, 106, 109, 114, 116, 119, 126, 133, 137, 143, 146, 150, 153, 153, 161, 169, 170, 171, 174, 179, 179, 187, 188, 188, 195, 196, 197, 201, 201, 202, 208, 209, 212, 214, 219, 222, 227, 232, 235, 236, 239, 244, 245, 251, 254, 255, 259, 260, 262, 266, 267, 271, 271, 274, 276, 282, 284, 288, 291, 301, 302, 305, 312, 356, 362, 368, 369, 373, 382, 389, 398, 400, 406, 419, 420, 423, 430, 434, 441, 442, 444, 446, 453, 462, 558, 561, 563, 566, 570, 576, 597, 598, 601, 825, 826, 842, 856, 860, 877, 886, 888, 889, 889, 894, 902, 948, 952, 953, 1016, 1021, 1026, 1042, 1051, 1058, 1061, 1069, 1108], "A": [72, 72, 76, 76, 84, 90, 90, 91, 91, 97, 104, 114, 114, 115, 115, 128, 128, 130, 144, 144, 148, 151, 159, 161, 161, 162, 164, 164, 170, 184, 188, 188, 190, 190, 203, 205, 205, 210, 210, 213, 215, 215, 216, 217, 217, 227, 227, 231, 239, 245, 245, 245, 245, 247, 255, 258, 258, 264, 264, 271, 271, 272, 276, 276, 278, 290, 291, 291, 293, 300, 300, 310, 364, 364, 372, 372, 374, 393, 393, 393, 396, 396, 415, 421, 421, 430, 435, 437, 437, 443, 443, 460, 460, 558, 558, 566, 566, 568, 588, 596, 596, 602, 825, 825, 832, 856, 856, 875, 875, 888, 888, 892, 910, 919, 950, 952, 952, 1015, 1015, 1021, 1041, 1041, 1062, 1062, 1078, 1109]}, "dispersion_cm-1": {"(ζ, 0, 0)": {"ζ = 0": [0, 0, 0, 15, 15, 80, 88, 95, 98, 99, 101, 107, 107, 107, 124, 124, 129, 129, 142, 143, "…", 1029, 1042, 1068, 1093, 1115], "ζ = 1/4*": [19, 35, 40, 44, 61, 84, 87, 94, 95, 100, 102, 107, 110, 118, 119, "…", 1029, 1040, 1071, 1090, 1118], "ζ = 1/2": [33, 62, 63, 64, 71, 76, 92, 94, 96, 103, 106, 108, 112, 112, 124, "…", 1028, 1037, 1074, 1086, 1120]}, "(ζ, ζ, 0)": {"ζ = 0": [0, 0, 0, 15, 15, 80, 88, 95, 98, 99, 101, 107, 107, 107, 124, 124, 129, 129, 142, 143, "…", 1029, 1042, 1068, 1093, 1115], "ζ = 1/3*": [38, 71, 73, 75, 75, 79, 80, 81, 83, 104, 107, 112, 117, 119, 119, "…", 1027, 1033, 1078, 1082, 1120], "ζ = 1/2": [33, 62, 63, 64, 71, 76, 92, 94, 96, 103, 106, 108, 112, 112, 124, "…", 1028, 1037, 1074, 1086, 1120]}, "(0, 0, ζ)": {"ζ = 0": [0, 0, 0, 15, 15, 81, 88, 88, 99, 99, 102, 107, 107, 107, 124, 124, 129, 129, 142, 143, 144, 144, 150, 155, "…", 1024, 1025, 1025, 1068, 1068, 1076, 1115], "ζ = 1/4*": [38, 38, 61, 61, 80, 86, 87, 87, 93, 93, 101, 107, 108, 108, 124, 124, 135, 135, 139, 146, 146, 146, 152, "…", 1023, 1033, 1033, 1065, 1065, 1077, 1112], "ζ = 1/2": [72, 72, 76, 76, 84, 90, 90, 91, 91, 97, 104, 114, 114, 115, 115, 128, 128, 130, 144, 144, 148, 151, 159, "…", 1021, 1041, 1041, 1062, 1062, 1078, 1109]}}, "density_of_states": {"bin_width_cm-1": 100, "percent_of_modes": [7, 22, 24, 11, 9, 6, 1, 0, 9, 3, 6, 1]}, "mean_frequency_cm-1": 400, "mean_frequency_by_element_cm-1": {"Ca": 207, "V": 434, "P": 642, "O": 461, "F": 222}, "debye_temperature_of_the_mean_frequency_K": 768, "widest_gap_cm-1": 218, "branch_groups": [{"branches": 72, "range_cm-1": [0, 349], "kinetic_energy_percent": {"O": 41, "Ca": 40}}, {"branches": 21, "range_cm-1": [356, 468], "kinetic_energy_percent": {"O": 88}}, {"branches": 6, "range_cm-1": [558, 589], "kinetic_energy_percent": {"O": 75, "P": 23}}, {"branches": 3, "range_cm-1": [596, 607], "kinetic_energy_percent": {"O": 77, "P": 21}}, {"branches": 12, "range_cm-1": [825, 919], "kinetic_energy_percent": {"O": 75, "V": 24}}, {"branches": 3, "range_cm-1": [948, 953], "kinetic_energy_percent": {"O": 98}}, {"branches": 8, "range_cm-1": [1015, 1093], "kinetic_energy_percent": {"O": 58, "P": 42}}, {"branches": 1, "range_cm-1": [1108, 1120], "kinetic_energy_percent": {"O": 57, "P": 42}}], "zero_point_energy_meV_per_atom": 74.4, "vibrational_free_energy_meV_per_atom": {"50 K": 74, "100 K": 73, "200 K": 63, "298 K": 46, "600 K": -40, "1000 K": -208}, "vibrational_entropy_J_per_K_mol_atoms": {"50 K": 1.3, "100 K": 5.1, "200 K": 13.2, "298 K": 19.8, "600 K": 34.2, "1000 K": 46.1}, "isochoric_heat_capacity_J_per_K_mol_atoms": {"50 K": 3.0, "100 K": 8.4, "200 K": 14.9, "298 K": 18.2, "600 K": 22.5, "1000 K": 23.9}, "isochoric_specific_heat_at_298_K_J_per_g_K": 0.716, "mean_on_site_force_constant_N_per_m": {"Ca": 119, "V": 862, "P": 1018, "O": 286, "F": 63}, "rms_displacement_along_one_axis_at_298_K_Å": null, "rms_displacement_along_one_axis_at_0_K_Å": null, "rms_displacement_by_axis_at_298_K_Å": null}, "ground_state": {"method": "r²SCAN", "program": "dft", "energy_above_hull_meV_per_atom": 4, "magnetic_order": "none"}, "notes_on_the_results": {"notes": ["No mode is imaginary at the wavevectors that were calculated. Between them the interpolation dips to 4i cm⁻¹ in a few modes, which is probably its own error.", "The mode of 15 cm⁻¹ at Γ is within the calculation's noise of zero, and so might be imaginary.", "The optical frequencies at Γ are without the shift of the longitudinal modes, which takes none above the highest.", "The zone's boundary is listed only where a wave doubles the cell. The softest mode there has 58% of its kinetic energy on O, 22% on Ca and 15% on F. F moves furthest.", "The displacements are unsettled and may be far off, and the sums at 50 to 200 K are less sure than the rest, since they rest on the longest waves, which the interpolation makes too soft.", "The dispersion's lines are in the reciprocal axes of the conventional cell, and run from Γ up to the wave that doubles the primitive cell. A point with * is interpolated, which is least sure for the lowest branches, and can make a real mode imaginary. At ζ = 0 the longitudinal modes have their shift for that direction. Here the interpolation may well make the lowest modes too soft. Only the lowest and the highest modes are listed, and … stands for the rest."]}, "run_times": {"this_property": ["r²SCAN single point, 214 runs: from 14 s (42 atoms, 48 k-points) to 2.9 min (84 atoms, 24 k-points) on 16 vCPUs, summing to 3.0 h.", "r²SCAN DFPT permittivity and Born charges with their ground state (42 atoms, 36 k-points, further k-points of its own for the field's response): 25 s on 16 vCPUs (AMD EPYC).", "phonopy, phonon spectrum and thermal properties from given force constants (42 atoms): 11 s on 4 vCPUs (AMD EPYC).", "phonopy, phonon density of states from given force constants (42 atoms): 5 s on 4 vCPUs (AMD EPYC).", "phonopy, phonon dispersion from given force constants (42 atoms): 2 s on 4 vCPUs (AMD EPYC).", "Together these used 49 vCPU-hours."]}}